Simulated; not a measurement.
{"formula": "BaSr2ZnO4", "space_group": "Cmcm", "property": "large polarons", "method": {"name": "r²SCAN, by Fröhlich's model and Feynman's solution of it, from the band masses, the Born charges and the vibrations at Γ", "program": "dft", "known_error": "In our tests on six simple semiconductors and halides, the electrons' coupling lay within 20% of the value that follows from measurements in five (listed by Devreese, arXiv:cond-mat/0004497) and was half of it in CuCl (whose measured phonon we took from memory), and holes, edges of d or f bands and compounds of Pb, Bi or Po weren't tested."}, "notes": ["Masses are in electron masses, at the polar phonons' energy from each band edge, and α is the Fröhlich coupling. The model leaves out short-range forces, which can trap a carrier whatever its α.", "Here k is in the reciprocal vectors of the cell that is given.", "The remaining notes are on the crystal's structure and ground state.", "The gap in r²SCAN is typically 20 to 30% too narrow, by our tests."], "caution": "Some of these results are doubtful; see the notes after them.", "structure": {"cell": {"a": 3.58, "b": 12.109, "c": 12.345}, "sites": [["Ba", "4c", 0, 0.1059, 0.25], ["Sr", "8f", 0, 0.369, 0.0459], ["Zn", "4c", 0, 0.8335, 0.25], ["O", "4a", 0, 0, 0], ["O", "4c", 0, 0.4218, 0.25], ["O", "8f", 0, 0.2658, 0.6264]], "relaxed_in": "r²SCAN", "starting_structure": "a calculated one from the Alexandria database"}, "values": {"electron_frohlich_coupling": null, "electron_polaron_binding_meV": null, "electron_polaron_mass_m_e": null, "hole_frohlich_coupling": null, "hole_polaron_binding_meV": null, "hole_polaron_mass_m_e": null, "mean_longitudinal_polar_phonon_meV": null}, "ground_state": {"method": "r²SCAN", "program": "dft", "energy_above_hull_meV_per_atom": 23, "magnetic_order": "none"}, "notes_on_the_results": {"notes": ["A vibration at Γ is imaginary, at 69i cm⁻¹, so the crystal would distort. That vibration's kinetic energy is 49% O, 36% Ba and 12% Sr.", "ε∞ is 3.77. What follows is for the undistorted crystal, and leaves out any vibration that stays imaginary with the long wave's own field. By the others, 1/ε∞ − 1/ε₀, as a mean over directions, is 0.208. The longitudinal polar modes that screen most lie between 30 and 68 meV. Of all this, only ε∞ counts as a value.", "Electrons, at Γ: the conductivity mass is 0.45, and α uses ⟨√m⟩² = 0.45. Summed over the polar modes, α is 2.41, and with a mean phonon of 49 meV the length √(ħ/2mω) is 13.2 Å. The polaron is bound by 121 meV, and its mass is 0.73. None of these numbers for the electrons counts as a value, since the crystal would distort.", "Holes, at the zone-boundary point k = (0.5, 0.5, 0): the conductivity mass is 3.2, and α uses ⟨√m⟩² = 5.1. Summed over the polar modes, α is 8.13, and with a mean phonon of 48 meV the length √(ħ/2mω) is 4.0 Å. The polaron is bound by 477 meV, and its mass is 850. With the band's anisotropy, the coupling is taken to add to the polaron's mass as α = 11.87 would in a round band. By direction and band, the masses run from about 1.2 to 18 or more, so one mass stands for them only roughly. The polaron's binding and mass are unsure, since so strongly coupled a carrier may well trap itself and hop, which a large polaron's model doesn't describe. None of these numbers for the holes counts as a value, since the crystal would distort, and since in r²SCAN another valley at Γ, or a flat stretch of the band, lies within 0.05 eV of their edge, and the model leaves that out."]}, "run_times": {"this_property": ["r²SCAN DFPT Γ-point phonons, permittivity and Born charges with their ground state (16 atoms, 48 k-points, further k-points of its own for the field's response): 40 s on 16 vCPUs (AMD EPYC).", "r²SCAN single point with band energies, 2 runs (16 atoms, 48 k-points): 9 s (bands at 56 k-points) and 10 s (bands at 91 k-points) on 16 vCPUs (AMD EPYC).", "r²SCAN single point with band energies, 3 runs (16 atoms, 48 k-points): from 13 s (bands at 7 k-points) to 15 s (bands at 14 k-points) on 4 vCPUs (AMD EPYC), summing to 41 s.", "Together these used 18 vCPU-minutes."]}}